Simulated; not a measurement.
{"material": "amorphous SiO₂/largely crystalline HfO₂ with an oxide layer of 75% Ba and 25% Lu", "family": "dipole layers between amorphous silica and largely crystalline hafnia", "design": {"dopant": "Ba", "codopant": "Lu", "share": 25}, "added_cations_1e14_per_cm2": {"Ba": 5.44, "Lu": 1.81}, "method": "Learned potentials made this structure. NEP89 quenched the two films, and PET-MAD relaxed them, and then, with every mass set to 25 u, melted the middle of the stack at 5000 K, held it at 3200 K for 4.5 ps, cooled it to 1400 K in 9 ps and then to 100 K, and relaxed it. r²SCAN at 500 eV (PAW, Γ point, dipole correction) then relaxed it for up to 12 steps, towards 0.12 eV/Å. Atoms tagged 0 stayed where the potentials put them, and those tagged 2 moved as one body. The undoped stacks' and crystalline oxides' values were calculated beforehand in the DFT code, with the same PAW files. A threshold shift is the vacuum step of a blank, which is the same stack with a layer of HfO₂, less this stack's.", "check_against_measurements": "This method missed its check: for six elements, differences between mean shifts were 0.32 V off, where 0.25 was allowed and predicting no change gives 0.44. That supports a large change's direction, and not its size. The other quantities are unchecked. No measured shift was compared for Ba. No measured shift was compared for Lu.", "limits": "There is no silicon channel, gate metal or fixed charge, and the layer was put at the interface by hand. The potentials have no explicit long-range electrostatics. PET-MAD's energies favour large dipoles more than r²SCAN's do, so it probably exaggerates differences between layers. The slab's free faces can set its gap. The melt's height is fixed by an assumed volume for each oxide, which the added thickness mostly repeats.", "note": "This is one small glass. Its step scatters from glass to glass by 0.6 to 1.2 V, depending on the layer, so only the mean of many is a prediction. A state's shares are as the DFT code divides it among the atoms, and another division would give other shares.", "zero_of_the_shifts": "The blank only adds HfO₂ to HfO₂, which should shift nothing, yet its vacuum step lies 0.26 ± 0.05 V from that of the stack with no layer, for an unknown cause. So the zero of these shifts is unsure by about that much, and those from the blank were mostly more negative than the measured ones.", "threshold_shift_of_all_cells_V": {"mean": -1.091, "standard_error": 0.083, "cells": 128, "mean_from_the_stack_with_no_layer": -0.827}, "r2SCAN": {"vacuum_step_hafnia_less_silica_eV": -0.772, "slab_gap_eV": 4.207, "highest_filled_state_shares": {"O": 0.93, "Si": 0.03, "Hf": 0.02, "Ba": 0.02, "Lu": 0.0}, "lowest_empty_state_shares": {"O": 0.4, "Si": 0.0, "Hf": 0.6, "Ba": 0.0, "Lu": 0.0}, "threshold_shift_V": -0.656, "largest_force_left_eV_per_angstrom": 0.078, "dopants": {"Ba": {"effective_coordination_number": 5.62, "oxygen_bond_angstrom": 2.698, "share_of_its_oxygens_on_Si": 0.52, "share_of_its_oxygens_on_Hf": 0.52}, "Lu": {"effective_coordination_number": 4.6, "oxygen_bond_angstrom": 2.143, "share_of_its_oxygens_on_Si": 0.44, "share_of_its_oxygens_on_Hf": 0.44}}, "Si_O_Si_bridges": 42, "oxygens_on_one_Si": 12, "O_O_bonds": 0}, "structure_from_the_learned_potentials": {"cell_angstrom": [10.5, 10.5, 30.0], "elements": "O Si Si Si O O O Si O O O Si Si O Si O Si Si Si O Si O O Si O O O Si Si O O O O O Si O O Si O O Si O O O O Si O O Si O O O O Si O Si O O O Si Si O O Si O O O O O O O O O O O O O O O Hf O O O Hf O O O Hf O O Hf O Hf O O O O Hf O O O Hf O O Hf O O Hf Hf Hf O O O Hf O Hf O O O O O Hf Hf Hf Hf O O O Hf Hf O O Hf O O O Hf Hf Hf O Hf O O O Ba O Ba O Ba O O Lu Ba Ba O O Ba O Lu O O", "tags": "00111100000110111001000110100110001110100111110011010100111110001101111012212111111212121221211121122221122121122121221212122111122212221121222111111111111111111", "positions_angstrom": [[3.377, 3.662, 6.141], [4.443, 4.417, 7.125], [7.293, 6.766, 9.192], [5.936, 9.029, 15.297], [5.228, 9.931, 14.202], [7.877, 3.914, 11.556], [4.053, 10.207, 8.589], [3.452, 9.07, 7.586], [10.32, 10.194, 5.954], [0.429, 7.787, 7.238], [9.6, 4.135, 7.452], [3.194, 7.171, 11.489], [4.249, 9.968, 10.239], [0.727, 4.237, 5.497], [4.837, 3.71, 15.177], [3.412, 0.744, 10.859], [0.087, 7.017, 12.511], [1.226, 7.245, 8.586], [0.24, 4.218, 8.571], [3.681, 3.492, 16.253], [5.361, 7.169, 7.069], [0.87, 9.965, 8.409], [9.397, 2.346, 5.463], [9.614, 8.585, 10.345], [0.876, 1.411, 10.098], [4.699, 8.564, 6.682], [10.054, 10.161, 14.985], [9.644, 3.925, 5.865], [10.428, 0.563, 9.084], [1.696, 7.007, 12.14], [9.405, 10.182, 10.006], [4.219, 6.012, 7.002], [7.773, 5.666, 8.097], [6.551, 6.678, 6.077], [2.141, 1.704, 11.104], [5.263, 4.0, 11.03], [10.096, 3.831, 10.014], [0.819, 9.331, 6.909], [7.57, 9.267, 15.38], [2.749, 7.837, 8.424], [1.814, 3.294, 6.344], [8.417, 7.841, 9.566], [1.646, 1.503, 12.611], [5.96, 7.413, 14.803], [6.373, 5.502, 13.006], [5.23, 6.393, 13.805], [6.019, 4.172, 6.732], [0.948, 5.666, 8.682], [8.557, 0.056, 15.454], [5.732, 10.037, 10.723], [9.992, 1.498, 7.831], [9.762, 8.343, 11.957], [1.41, 1.772, 5.933], [3.834, 4.27, 10.232], [2.364, 9.515, 6.458], [7.235, 5.285, 6.587], [4.203, 7.027, 12.76], [2.699, 3.266, 10.832], [0.508, 7.908, 9.868], [9.524, 4.209, 11.493], [6.55, 4.856, 11.508], [4.112, 3.984, 8.649], [5.928, 7.349, 8.597], [10.37, 1.303, 6.249], [6.856, 6.092, 10.574], [9.805, 5.793, 11.717], [1.483, 3.366, 7.941], [8.482, 0.576, 17.027], [3.458, 8.591, 10.799], [10.05, 3.446, 12.797], [3.425, 5.83, 10.55], [8.346, 4.826, 5.47], [1.637, 1.521, 20.862], [3.386, 5.265, 22.719], [10.385, 0.014, 22.716], [8.781, 1.276, 20.758], [6.884, 7.792, 22.529], [5.122, 7.022, 20.785], [1.52, 6.55, 20.836], [3.259, 7.832, 20.346], [3.858, 9.433, 19.364], [2.369, 3.931, 19.547], [2.953, 6.819, 18.627], [10.386, 3.791, 24.105], [0.129, 1.46, 18.744], [8.634, 2.497, 24.476], [5.109, 3.827, 20.178], [1.635, 1.127, 22.999], [3.458, 1.337, 18.733], [5.134, 7.749, 24.484], [3.386, 3.789, 24.101], [1.008, 2.36, 15.254], [5.137, 1.126, 22.999], [10.49, 6.733, 14.081], [10.268, 9.374, 18.742], [8.524, 3.831, 20.771], [3.384, 2.538, 22.515], [8.607, 10.48, 19.152], [5.215, 1.341, 20.903], [1.639, 4.937, 24.535], [3.385, 0.011, 22.713], [8.635, 6.383, 23.016], [1.634, 2.497, 24.469], [6.345, 3.879, 15.81], [1.448, 5.514, 18.822], [8.636, 10.194, 24.533], [10.386, 5.267, 22.723], [6.975, 7.82, 20.342], [10.384, 9.046, 24.111], [1.808, 0.023, 18.983], [10.324, 4.086, 19.043], [5.135, 2.496, 24.471], [10.378, 2.542, 22.518], [8.613, 5.243, 19.318], [5.136, 4.936, 24.534], [10.367, 8.015, 20.375], [10.376, 7.794, 22.53], [8.632, 7.75, 24.491], [10.183, 6.663, 18.815], [6.884, 2.54, 22.516], [8.172, 1.327, 14.508], [8.635, 1.13, 23.001], [6.757, 2.756, 20.386], [5.137, 6.378, 23.012], [6.887, 3.789, 24.104], [8.651, 9.078, 20.668], [1.591, 9.107, 20.485], [6.947, 1.392, 18.873], [5.246, 0.04, 18.282], [3.385, 9.045, 24.108], [6.887, 5.265, 22.721], [1.636, 10.192, 24.53], [10.334, 2.595, 20.423], [5.134, 10.192, 24.53], [1.632, 7.75, 24.483], [8.637, 4.938, 24.536], [7.283, 2.419, 17.013], [3.538, 2.533, 20.362], [6.885, 9.044, 24.11], [1.173, 5.051, 16.89], [1.635, 6.38, 23.013], [6.886, 0.012, 22.716], [3.383, 7.79, 22.527], [8.631, 6.558, 20.914], [0.46, 8.17, 16.44], [1.996, 9.978, 17.165], [1.946, 4.511, 14.258], [5.596, 1.325, 16.738], [8.488, 5.052, 14.693], [4.675, 2.791, 13.89], [5.232, 9.163, 16.76], [10.4, 1.509, 13.796], [4.996, 5.336, 17.986], [6.174, 1.141, 12.543], [7.258, 3.848, 18.525], [6.79, 9.406, 19.076], [3.321, 0.863, 15.356], [9.002, 3.393, 16.455], [0.401, 3.013, 17.128], [7.165, 6.572, 18.809], [4.452, 5.325, 14.728]]}, "structure_after_r2SCAN": {"cell_angstrom": [10.5, 10.5, 30.0], "elements": "O Si Si Si O O O Si O O O Si Si O Si O Si Si Si O Si O O Si O O O Si Si O O O O O Si O O Si O O Si O O O O Si O O Si O O O O Si O Si O O O Si Si O O Si O O O O O O O O O O O O O O O Hf O O O Hf O O O Hf O O Hf O Hf O O O O Hf O O O Hf O O Hf O O Hf Hf Hf O O O Hf O Hf O O O O O Hf Hf Hf Hf O O O Hf Hf O O Hf O O O Hf Hf Hf O Hf O O O Ba O Ba O Ba O O Lu Ba Ba O O Ba O Lu O O", "tags": "00111100000110111001000110100110001110100111110011010100111110001101111012212111111212121221211121122221122121122121221212122111122212221121222111111111111111111", "positions_angstrom": [[3.377, 3.662, 6.141], [4.443, 4.417, 7.125], [7.298, 6.774, 9.187], [5.977, 8.972, 15.221], [5.276, 9.855, 14.106], [7.889, 3.901, 11.502], [4.053, 10.207, 8.589], [3.452, 9.07, 7.586], [10.32, 10.194, 5.954], [0.429, 7.787, 7.238], [9.6, 4.135, 7.452], [3.206, 7.174, 11.472], [4.274, 9.964, 10.23], [0.727, 4.237, 5.497], [4.877, 3.645, 15.086], [3.459, 0.759, 10.833], [0.096, 7.004, 12.475], [1.226, 7.245, 8.586], [0.24, 4.218, 8.571], [3.725, 3.396, 16.156], [5.361, 7.169, 7.069], [0.87, 9.965, 8.409], [9.397, 2.346, 5.463], [9.609, 8.583, 10.336], [0.904, 1.406, 10.073], [4.699, 8.564, 6.682], [10.095, 10.081, 14.852], [9.644, 3.925, 5.865], [10.428, 0.563, 9.084], [1.701, 7.025, 12.102], [9.413, 10.19, 10.018], [4.219, 6.012, 7.002], [7.773, 5.666, 8.097], [6.551, 6.678, 6.077], [2.177, 1.703, 11.07], [5.274, 4.015, 11.003], [10.102, 3.804, 10.0], [0.819, 9.331, 6.909], [7.616, 9.176, 15.278], [2.749, 7.837, 8.424], [1.814, 3.294, 6.344], [8.422, 7.862, 9.522], [1.685, 1.487, 12.569], [5.978, 7.348, 14.775], [6.4, 5.476, 12.979], [5.243, 6.347, 13.77], [6.019, 4.172, 6.732], [0.948, 5.666, 8.682], [8.607, -0.04, 15.354], [5.768, 10.007, 10.675], [9.992, 1.498, 7.831], [9.744, 8.324, 11.944], [1.41, 1.772, 5.933], [3.842, 4.279, 10.224], [2.364, 9.515, 6.458], [7.235, 5.285, 6.587], [4.212, 7.003, 12.74], [2.707, 3.273, 10.813], [0.503, 7.913, 9.86], [9.529, 4.198, 11.471], [6.571, 4.849, 11.48], [4.112, 3.984, 8.649], [5.928, 7.349, 8.597], [10.37, 1.303, 6.249], [6.884, 6.108, 10.575], [9.824, 5.782, 11.672], [1.483, 3.366, 7.941], [8.56, 0.473, 16.921], [3.471, 8.599, 10.795], [10.053, 3.431, 12.772], [3.425, 5.835, 10.531], [8.346, 4.826, 5.47], [1.714, 1.438, 20.708], [3.461, 5.148, 22.566], [10.46, -0.103, 22.563], [8.84, 1.165, 20.63], [6.96, 7.675, 22.376], [5.19, 6.917, 20.603], [1.596, 6.443, 20.675], [3.327, 7.747, 20.196], [3.902, 9.367, 19.246], [2.528, 3.876, 19.334], [3.007, 6.777, 18.454], [10.461, 3.674, 23.952], [0.187, 1.379, 18.614], [8.709, 2.38, 24.323], [5.196, 3.737, 20.081], [1.71, 1.011, 22.846], [3.518, 1.267, 18.59], [5.21, 7.633, 24.332], [3.461, 3.673, 23.949], [1.072, 2.297, 15.16], [5.212, 1.01, 22.846], [10.514, 6.699, 14.038], [10.352, 9.295, 18.635], [8.599, 3.726, 20.635], [3.459, 2.422, 22.363], [8.661, 10.37, 19.029], [5.286, 1.228, 20.726], [1.714, 4.82, 24.383], [3.46, -0.105, 22.56], [8.71, 6.266, 22.863], [1.71, 2.38, 24.317], [6.388, 3.812, 15.712], [1.534, 5.442, 18.67], [8.711, 10.077, 24.38], [10.461, 5.15, 22.57], [7.044, 7.713, 20.181], [10.46, 8.93, 23.959], [1.876, -0.068, 18.872], [10.442, 4.015, 18.97], [5.211, 2.379, 24.318], [10.453, 2.426, 22.365], [8.698, 5.14, 19.18], [5.211, 4.819, 24.382], [10.437, 7.911, 20.231], [10.452, 7.677, 22.377], [8.708, 7.634, 24.338], [10.25, 6.577, 18.656], [6.959, 2.423, 22.364], [8.185, 1.262, 14.462], [8.71, 1.013, 22.849], [6.836, 2.659, 20.25], [5.213, 6.262, 22.86], [6.962, 3.672, 23.951], [8.717, 8.962, 20.525], [1.657, 9.008, 20.372], [7.04, 1.305, 18.734], [5.298, -0.004, 18.196], [3.461, 8.928, 23.955], [6.963, 5.148, 22.568], [1.712, 10.076, 24.377], [10.384, 2.484, 20.293], [5.21, 10.075, 24.378], [1.708, 7.634, 24.33], [8.712, 4.821, 24.384], [7.351, 2.332, 16.878], [3.609, 2.458, 20.218], [6.961, 8.928, 23.958], [1.217, 4.98, 16.74], [1.711, 6.263, 22.86], [6.962, -0.105, 22.563], [3.458, 7.673, 22.375], [8.703, 6.445, 20.764], [0.562, 8.098, 16.336], [2.052, 9.927, 17.042], [1.97, 4.471, 14.181], [5.66, 1.265, 16.626], [8.506, 5.107, 14.718], [4.74, 2.748, 13.781], [5.272, 9.125, 16.675], [10.423, 1.472, 13.726], [5.061, 5.237, 17.915], [6.254, 1.094, 12.506], [7.321, 3.764, 18.398], [6.833, 9.326, 18.973], [3.374, 0.805, 15.251], [9.073, 3.337, 16.351], [0.473, 2.936, 17.028], [7.281, 6.499, 18.63], [4.467, 5.262, 14.666]]}, "run_times": ["melt and quench of 2 cells with the learned potential PET-MAD, 64 runs (161 atoms): 1,954 to 5,116 s each on 4 vCPUs (AMD EPYC, Intel Xeon).", "r²SCAN relaxation, 128 runs (161 atoms): 110 to 1,022 s each on 16 vCPUs (AMD EPYC, Intel Xeon).", "HSE06 single point, 4 runs (161 atoms): 421 to 685 s each on 16 vCPUs (AMD EPYC, Intel Xeon)."]}